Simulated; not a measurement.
{"formula": "KIn3Cr2O8(OH)6", "space_group": "R-3m", "property": "surface energy and band edges", "of": {"face": "(0 1 -1 2)", "terminations": ["2 O, with 2 H at 0.56 Å, KIn at 0.75 Å, 2 H at 0.93 Å, 2 O at 1.49 Å, O at 1.73 Å, 2 O at 2.45 Å, O at 2.58 Å and CrH at 2.75 Å beneath it as cut", "O, with 2 O at 0.73 Å, O at 0.85 Å and Cr at 0.99 Å beneath it as cut"]}, "method": {"name": "r²SCAN on a slab, with HSE06 for the band edges that are marked so", "program": "dft", "known_error": "In our tests on ten faces, ionisation energies were on average 0.4 eV off in HSE06 and 0.8 in r²SCAN, and up to 1.1 and 1.7 too low (MgO), and seven faces' affinities 0.3 and 0.4 eV off on average, and up to 0.9 and 1.2; the surface energy is untested."}, "notes": ["The band edges are the crystal's own, and leave out the face's states in the gap, which either side may hold.", "The cut breaks 6.9 K–O (2.91 to 3.10 Å) and 5.2 In–O (2.13 to 2.20 Å) bonds per nm², besides 3.4 H···O (2.00 Å) hydrogen bonds, for the two new faces together.", "The slab's two sides differ, so its energy and stress are their means, and any pair of numbers is in the order of the terminations.", "The slab is bare and stoichiometric. A learned potential (PET-OMat) chose its cut and starting positions, from which r²SCAN relaxed it, with its middle held. A reconstruction may have been missed.", "The remaining notes are on the crystal's structure and ground state.", "In a chromate or an alkali metal's vanadate, the gap in r²SCAN can be too wide, as four were by 15 to 23% in our tests."], "caution": "Some of these results are doubtful; see the notes after them.", "structure": {"cell": {"a": 7.824, "c": 17.673}, "sites": [["K", "3a", 0, 0, 0], ["In", "9d", 0.5, 0, 0.5], ["Cr", "6c", 0, 0, 0.3169], ["O", "6c", 0, 0, 0.4087], ["O", "18h", 0.1139, 0.8861, 0.7157], ["O", "18h", 0.127, 0.873, 0.1327], ["H", "18h", 0.1385, 0.8615, 0.5519]], "relaxed_in": "r²SCAN", "starting_structure": "a calculated one from the Materials Cloud three-dimensional crystals database, as copied in the data set Massive Atomic Diversity", "slab": {"atoms": 78, "thickness_A": 16.1, "surface_cell": {"a": 7.42, "b": 7.82, "gamma": 90.0}}}, "values": {"mean_surface_energy_J_per_m2": 0.56, "ionisation_energy_eV": [7.79, 8.01], "electron_affinity_eV": [4.85, 5.07], "ionisation_energy_hse06_eV": [8.56, 8.71], "electron_affinity_hse06_eV": [4.49, 4.64], "filled_surface_states_above_valence_top_eV": 0.8, "mean_tensile_surface_stress_averaged_over_directions_N_per_m": 0.5, "outer_atoms_move_out_from_slab_middle_A": [{"O": 0.1}, {"O": -0.1}]}, "ground_state": {"method": "r²SCAN", "program": "dft", "energy_above_hull_meV_per_atom": 0, "magnetic_order": "none"}, "notes_on_the_results": {"notes": ["Relaxing moves H atoms by up to 1.3 Å, so the values are of a face that has rearranged, and may no longer end as it was cut."]}, "run_times": {"this_property": ["The learned potential PET-OMat, first guess at the structure, which DFT may not use (26 atoms): 20 s on 4 vCPUs (AMD EPYC).", "The learned potential PET-OMat, screening and relaxations of candidate slabs, 7 runs: from 8 s (at most 128 atoms) to 11 min (at most 128 atoms, 8 faces) on 16 vCPUs, summing to 32 min.", "r²SCAN single point, 17 runs: from 13 s (26 atoms, 42 k-points) to 24 min (208 atoms, 28 k-points, cell with vacuum) on 16 vCPUs (Intel Xeon), summing to 58 min.", "r²SCAN single point, 3 runs: from 19 s (26 atoms, 45 k-points) to 64 s (52 atoms, 4 k-points, cell with vacuum) on 4 vCPUs (Intel Xeon), summing to 1.8 min.", "r²SCAN relaxation in a fixed cell, 3 runs (cell with vacuum): from 44 s (52 atoms, 9 k-points, 6 steps) to 2.2 min (78 atoms, 6 k-points, 10 steps) on 16 vCPUs (Intel Xeon), summing to 4.7 min.", "r²SCAN single point with band energies (78 atoms, 9 k-points, bands at 16 k-points, cell with vacuum): 90 s on 16 vCPUs (Intel Xeon).", "r²SCAN single point with band energies (26 atoms, 3×3×3 k-mesh, bands at 1 k-point): 12 s on 4 vCPUs (Intel Xeon).", "HSE06 single point with band energies (26 atoms, 3×3×3 k-mesh, bands at 2 k-points): 32 s on 16 vCPUs (Intel Xeon).", "HSE06 single point (52 atoms, 4 k-points, cell with vacuum): 96 s on 16 vCPUs (Intel Xeon).", "Together these used 26 vCPU-hours.", "These runs were for 5 cuts of its faces together."]}}